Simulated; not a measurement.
{"formula": "CuInTe2", "space_group": "I-42d", "property": "relaxed structure and ground state", "method": {"name": "optB86b-vdW", "program": "VASP 6.6.1", "in_general": "The crystal is relaxed with density functional theory in VASP, a plane-wave PAW code, using optB86b-vdW, a nonlocal van der Waals functional, with spin. DFT starts from a learned potential's guess (PET-MAD or PET-OMat) where that lies near the starting structure, and from the starting structure too where the guess goes far. A few collinear magnetic orders are tried wherever a moment survives, and the relaxation keeps the starting symmetry unless such an order lowers it. All this is at 0 K, for perfectly ordered crystals, without zero-point energy, spin–orbit coupling or a Hubbard U. VASP gives the energies, forces and stresses, and our own optimiser moves the atoms and the cell, with the stress corrected for the finite cutoff."}, "structure": {"cell": {"a": 6.244, "c": 12.535}, "sites": [["Cu", "4a", 0, 0, 0], ["In", "4b", 0, 0, 0.5], ["Te", "8d", 0.214, 0.25, 0.125]], "relaxed_in": "optB86b-vdW", "starting_structure": "a measured one from the Crystallography Open Database", "before_relaxation": {"space_group": "I-42d", "cell": {"a": 6.167, "c": 12.34}, "sites": [["Cu", "4a", 0, 0, 0], ["In", "4b", 0, 0, 0.5], ["Te", "8d", 0.225, 0.25, 0.125]]}}, "values": {"volume_Å3_per_atom": 30.55, "density_g_per_cm3": 5.89, "formation_energy_eV_per_atom": -0.214, "band_gap_eV": 0.0, "magnetic_order": "none"}, "measured": ["Measured at an unlisted temperature: a = 6.167 Å and c = 12.340 Å (Hahn et al., Zeitschrift für anorganische und allgemeine Chemie 271, 153, 1953; COD 1542207). The relaxed volume is 4.1% larger. In the measured cell, the relaxed fractional coordinates put every atom within 0.07 Å of its measured place."], "notes_on_the_results": {"notes": ["Relaxed CuInTe₂: space group I-42d, 8 atoms in the primitive cell, 30.55 Å³ per atom, 5.89 g/cm³", "Neighbours: Cu has 4 Te at 2.58 Å [CuTe₄ tetrahedron, angles 105 to 112°]. In has 4 Te at 2.84 Å [InTe₄ tetrahedron]. Te has 2 Cu at 2.58 Å and 2 In at 2.84 Å.", "Formation energy: −0.214 eV per atom, from fcc Cu (space group Fm-3m), tetragonal In (space group I4/mmm) and trigonal Te (space group P3_121).", "Magnetism: no moments. No lower state came from starting with parallel spins.", "Band gap (optB86b-vdW): none, or under 0.05 eV, as the valence and conduction bands touch or nearly do. The density of states at the Fermi level, averaged over about 0.1 eV, is under 0.02 per eV per atom."]}, "run_times": {"this_calculation": ["VASP, optB86b-vdW single point, 4 runs (8 atoms): from 41 s (16 k-points, spin-polarised, light settings) to 2.8 min (200 k-points) on 16 vCPUs, summing to 5.7 min.", "The learned potential PET-OMat, finite-difference Hessian to precondition DFT's relaxation (8 atoms): 10 s on 4 vCPUs (AMD EPYC).", "VASP, optB86b-vdW relaxation (8 atoms, 75 k-points, 4 steps): 2.3 min on 16 vCPUs (AMD EPYC).", "VASP, optB86b-vdW single point with band energies (8 atoms, 200 k-points, bands at 218 k-points): 3.3 min on 16 vCPUs (AMD EPYC).", "Together these used 3.0 vCPU-hours."]}}